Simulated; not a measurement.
{"formula": "Sr2Pt", "space_group": "Fm-3m", "property": "orbital make-up of the electronic states", "method": {"name": "r²SCAN, with Löwdin's projections of the states", "program": "our DFT code", "known_error": "In our tests on 61 crystals, our DFT code and VASP agreed within 0.05 eV on a centre and 1 point on a share nine times in ten, but another choice of orbitals often changes a share by 10 to 60% of itself, and typically moves a centre by 0.1 eV, or by 0.3 for an early metal's d and 0.7 for a metal's p."}, "notes": ["Our DFT code projects the states on free atoms' orbitals, made orthogonal by Löwdin's method, and our own script averages over energy, so counts and shares are approximate.", "A shell's centre is the mean energy of the middle 80% of its filled states, over all its element's atoms, and its marks are the means around their 10% and 90% points. Its count includes its share of the bonds, so a formally empty shell has one too.", "Energies are from the Fermi level, and states are counted down to −12 eV. A shell may have gaps between its marks, so its centre is a mean and needn't be a level. Weight in a distant band can pull a mark far out, and the centre too.", "Densities of states are of both spins, and are converged to about 5%, except beside narrow peaks and in dips. Those at the Fermi level are averaged over about 0.1 eV, so beside a steep edge they take in its tail.", "The rest of the states lies in shells that aren't named, such as most elements' outer s, or in no orbital, as between the atoms. Most metals' empty p shells aren't projected on, so their neighbours' counts and shares take in part of that weight.", "The empty d shell of Sr is projected on for the shares, and not for the counts.", "The d shell of Sr is wide enough to take in part of the neighbours' states, so its weight at the Fermi level can be too high.", "These states are calculated without spin–orbit coupling, which would split Pt 5d.", "The remaining notes are on the crystal's structure and ground state.", "The ground state's two gaps alone don't show whether spin–orbit coupling has inverted the bands."], "structure": {"cell": {"a": 7.352}, "sites": [["Sr", "8c", 0.25, 0.25, 0.25], ["Pt", "4a", 0, 0, 0]], "relaxed_in": "r²SCAN", "starting_structure": "a calculated one from the Alexandria database"}, "values": {"filled_shells": {"Pt 5d": {"electrons_per_atom": 9.6, "centre_eV": -2.93, "lower_mark_eV": -3.1, "upper_mark_eV": -2.8}}, "states_at_the_fermi_level_per_eV_per_atom": 0.1, "mean_states_per_eV_per_atom_in_ranges_from_the_fermi_level": {"−1.5 to 0 eV": 0.44, "−0.3 to 0 eV": 0.07, "0 to 0.3 eV": 0.3, "0 to 1.5 eV": 0.86}, "shares_at_the_fermi_level_percent": {"Sr 4d": 56, "Pt 5d": 6, "the rest": 38}, "states_at_the_fermi_level_per_eV_per_atom_of_its_element": {"Sr 4d": 0.086, "Pt 5d": 0.017}}, "ground_state": {"method": "r²SCAN", "program": "our DFT code", "energy_above_hull_meV_per_atom": 0, "magnetic_order": "none"}, "notes_on_the_results": {"notes": ["Within 1.5 eV of the Fermi level the density of states, per eV and atom and averaged over about 0.1 eV, is highest (1.30) at +0.75 eV. It stays above half of that from +0.43 to +1.48 eV. Unaveraged, it is under 0.002, as in a gap or a very light band, from about −2.69 to −1.39 eV."]}, "run_times": {"this_property": ["Our DFT code, r²SCAN single point with density of states, 2 runs (3 atoms, 9×9×9 k-mesh, 16×16×16 k-mesh for the density of states): 14 s each on 4 vCPUs (AMD EPYC).", "Of these, the runs added for the analysis of the shells (methods run: r²SCAN) used 56 vCPU-seconds.", "Of these, the runs added for the analysis of the Fermi level (methods run: r²SCAN) used 56 vCPU-seconds.", "A calculation may also rest on runs that weren't added for it."]}}